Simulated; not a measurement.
{"formula": "NiInCr4Se8", "space_group": "F-43m", "property": "piezoelectric response", "method": {"name": "r²SCAN, from the Berry phases and stresses of strained cells, the Born charges and the vibrations at Γ, at 0 K, with those charges from Berry phases, and with the electronic permittivity in PBEsol+U (U = 2.8 eV on Cr and 6.2 eV on Ni), in its magnetic order and averaged over that order's domains", "program": "dft", "known_error": "In our tests of r²SCAN on three crystals like wurtzite, d₃₃ was 2 to 20% from the measured one, and a soft crystal's coefficients, or those whose electrons' and atoms' parts largely cancel, can be much further off; none of those tests was on a magnet."}, "notes": ["The coefficients are the independent ones of one structural domain, in Voigt's notation, with x along a and y in the plane of a and b. e is for a held strain, and d for a free crystal. Both change sign in the inverted crystal.", "The remaining notes are on the crystal's structure and ground state.", "r²SCAN's large moments can open a gap in a chalcogenide or pnictide of Fe, Co or Ni that is really a metal, as FeSe is, though a real gap may also be over twice as wide.", "r²SCAN can choose the wrong magnetic order, or give one to a crystal that really has none."], "caution": "Some of these results are doubtful; see the notes after them.", "structure": {"cell": {"a": 10.596}, "sites": [["Ni", "4a", 0, 0, 0], ["In", "4c", 0.25, 0.25, 0.25], ["Cr", "16e", 0.6304, 0.6304, 0.6304], ["Se", "16e", 0.3895, 0.3895, 0.3895], ["Se", "16e", 0.8693, 0.8693, 0.8693]], "relaxed_in": "r²SCAN", "starting_structure": "a calculated one, made by putting other elements into a structure from the Materials Project or the Crystallography Open Database and relaxing it with the learned potential PET-OMat"}, "values": {"largest_longitudinal_e_C_per_m2": null, "largest_longitudinal_d_pC_per_N": null, "largest_shear_d_pC_per_N": null, "size_of_hydrostatic_d_pC_per_N": null, "largest_longitudinal_g_mV_m_per_N": null, "largest_thickness_coupling_k2_percent": null, "largest_shear_thickness_coupling_k2_percent": null, "largest_clamped_film_e31f_C_per_m2": null, "largest_harvesting_figure_GPa": null, "e_C_per_m2": null, "d_pC_per_N": null}, "ground_state": {"method": "r²SCAN", "program": "dft", "energy_above_hull_meV_per_atom": 0, "magnetic_order": "antiferromagnetic"}, "notes_on_the_results": {"notes": ["Perturbation theory here doesn't take r²SCAN with spin, so the electronic permittivity, on which k² and g rest in part, is PBEsol+U's. HSE06 gave no electronic permittivity. One of its runs stopped before its end. So PBEsol stood in for HSE06, with a U of 2.8 eV on Cr and 6.2 eV on Ni. In our tests PBEsol+U's value was 8 to 34% above HSE06's in seven magnets, and 81% in one with a narrow gap, so it doesn't compare well with another crystal's in HSE06.", "The numbers that follow are only as calculated, and are too unsure to count as results. The response to a field didn't converge with the k-points of our usual mesh, and a run on a finer one gave no result. The DFT code puts the error of ε∞ at 1.3.", "Piezoelectric stress coefficient: e₁₄ = 0.16 C/m². Strain coefficient, for a free crystal, as calculated but too unsure to count: d₁₄ = 4.3 pC/N.", "Elastic constants, with the atoms free and no field: C₁₁ = 110, C₁₂ = 54.8 and C₄₄ = 35.9 GPa.", "The longitudinal e is largest in size along [111], at +0.18 C/m². Of that, −0.01 comes from the electrons with the atoms held, and +0.19 from the atoms' shifts, to which the vibration at 230 cm⁻¹ (68% Se and 28% In, by kinetic energy) gives +0.11.", "A plate's most nearly longitudinal thickness vibration has a coupling k² of up to 0.2%, with the plate's normal along [111]. Along it, the static permittivity with the cell held is 15.4, and the stiffness against stretching is 121 GPa. A shear thickness vibration's k² is up to 0.5%, with the normal along [110]. Its motion is along (x, y, z) = (0.00, 0.00, 1.00), with an e of 0.16 C/m² in size and a stiffness at zero field of 35.9 GPa. The static permittivity along that normal is 15.4.", "In a film that its substrate holds in the plane, the transverse coefficient e₃₁,f, which is the charge on its faces for a stretch in the plane, is up to 0.17 C/m² in size, with the film's normal along (x, y, z) = (0.50, 0.50, 0.71). With that normal, e₃₁,f is −0.17 C/m² for a stretch along (x, y, z) = (0.71, −0.71, 0.00), against −0.12 for one across that. Of the −0.17, +0.01 comes from the electrons with the atoms held, and −0.18 from the atoms' shifts, to which the vibration at 230 cm⁻¹ (68% Se and 28% In, by kinetic energy) gives −0.11. The harvesting figure e₃₁,f²/ε is up to 0.21 GPa, with the normal along (x, y, z) = (0.50, 0.50, 0.71), where the film's relative permittivity is 15.5.", "In size, the largest longitudinal d is 2.5 pC/N, along [111]. The largest voltage coefficient g of a plate with electrodes on its faces, which is d over the free crystal's permittivity, both along its normal, is 18.3 mV m/N, along [111]. The largest shear coefficient of any cut is 4.3 pC/N in size, with the field along [001], and the shear in the plane normal to the field. The crystal isn't polar, so an equal pressure on all sides gives no polarisation.", "A comparison in PBEsol, with a U of 2.8 eV on Cr and 6.2 eV on Ni, on the crystal relaxed again, gave no result. This cell's response would need more memory than we allow. That relaxation, and any run in PBEsol with phonons or Berry phases, count in this record's times, but not in its values.", "The remaining notes are on the crystal's structure and ground state.", "In its magnetic order, a distortion strains the crystal by up to 1.8% and shifts atoms by up to 0.07 Å, which is averaged out in the structure that is given."]}, "run_times": {"this_property": ["r²SCAN finite-difference Γ-point phonons with their ground state (28 atoms, 64 k-points, spin-polarised): 14 min on 16 vCPUs (AMD EPYC).", "r²SCAN single point with Berry-phase polarisation (28 atoms, 100 k-points, spin-polarised): 4.6 min on 4 vCPUs (Intel Xeon Platinum 8375C).", "r²SCAN single point with Berry-phase polarisation, 17 runs (28 atoms, spin-polarised): from 75 s to 5.2 min (both of those: 100 k-points) on 16 vCPUs, summing to 44 min.", "r²SCAN single point with Berry-phase polarisation, 4 runs (28 atoms, 100 k-points, spin-polarised): 7 to 10 s each on one H100 GPU, summing to 33 s.", "HSE06 single point (28 atoms, 3×3×3 k-mesh, spin-polarised): 72 s on 16 vCPUs (AMD EPYC 9R45).", "HSE06 DFPT permittivity and Born charges with their ground state, unfinished (28 atoms, 3×3×3 k-mesh, spin-polarised): 10 h on 32 vCPUs (AMD EPYC).", "PBEsol+U single point, 8 runs (28 atoms, spin-polarised): from 28 s (3×3×3 k-mesh) to 1.8 min (64 k-points) on 4 vCPUs, summing to 8.0 min.", "PBEsol+U search for the lowest filling of the orbitals (28 atoms, 4 k-points, spin-polarised, light settings): 67 s on 16 vCPUs (AMD EPYC).", "PBEsol+U single point with band energies (28 atoms, 64 k-points, bands at 64 k-points, spin-polarised): 7 s on one H100 GPU.", "PBEsol+U single point with band energies, 2 runs (28 atoms, 64 k-points, spin-polarised): 2.0 min (bands at 9 k-points) and 2.7 min (bands at 20 k-points) on 4 vCPUs (Intel Xeon).", "PBEsol+U single point with band energies, 3 runs (28 atoms, 64 k-points, spin-polarised): from 39 s (bands at 9 k-points) to 96 s (bands at 64 k-points) on 16 vCPUs (AMD EPYC), summing to 3.2 min.", "PBEsol+U DFPT permittivity and Born charges with their ground state (28 atoms, 64 k-points, 240-point k-mesh for the field's response in a reduced basis, spin-polarised): 30 min on one H100 GPU.", "PBEsol+U DFPT permittivity and Born charges with their ground state, out of memory, 2 runs (28 atoms, 256 k-points, spin-polarised): 75 s each on 32 vCPUs (Intel Xeon).", "PBEsol+U relaxation (28 atoms, 36 k-points, spin-polarised, 5 steps): 36 s on 16 vCPUs (AMD EPYC).", "PBEsol+U DFPT Γ-point phonons, permittivity and Born charges with their ground state (28 atoms, 64 k-points, 240-point k-mesh for the field's response in a reduced basis, spin-polarised): 37 min on one H100 GPU.", "Together these used 340 vCPU-hours and 68 min of an H100."]}}